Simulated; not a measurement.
{"formula": "Cs2HgAlBr5", "space_group": "I4mm", "property": "effective masses", "method": {"name": "r²SCAN+rVV10 without spin–orbit coupling or phonons, as the bare bands' conductivity masses, averaged over each edge's carriers at 300 K", "program": "The DFT code and BoltzTraP2 26.3.1", "known_error": "In our tests against HSE06 with spin–orbit coupling, r²SCAN's mean masses were 8% off for the electrons of 12 semiconductors and 13% off for the holes of nine, which were mostly too light."}, "notes": ["A carrier's mass is the harmonic mean over directions.", "The distance to the next band is the least at one k-point, among the states within 0.1 eV of the edge.", "Spin–orbit coupling on its heavy atoms can change the masses markedly.", "Coordinates of k are in the reciprocal axes of the conventional cell.", "The remaining notes are on the crystal's structure and ground state.", "The gap of a halide in r²SCAN+rVV10 is typically 25 to 35% too narrow, by our tests.", "With spin–orbit coupling a gap in r²SCAN+rVV10 is usually too narrow, so it needn't be nearer the real one than the gap without."], "values": {"electron_mass_mₑ": 1.1, "electron_masses_by_direction_mₑ": {"in the ab plane": 1.4, "along c": 0.74}, "electron_density_of_states_mass_mₑ": 1.2, "effective_density_of_conduction_states_at_300_K_per_cm3": 3.1e+19, "conduction_bottom_at": "zone-boundary point k = (0, 0, 1)", "distance_to_the_next_conduction_band_eV": 1.25, "hole_mass_mₑ": 1.7, "hole_masses_by_direction_mₑ": {"in the ab plane": 1.2, "along c": 6.4}, "hole_density_of_states_mass_mₑ": 6.2, "effective_density_of_valence_states_at_300_K_per_cm3": 3.8e+20, "valence_top_at": "zone-boundary point k = (0.5, 0.5, 0.5)", "distance_to_the_next_valence_band_eV": 0.21}, "structure": {"cell": {"a": 7.787, "c": 9.994}, "sites": [["Cs", "4b", 0, 0.5, 0], ["Hg", "2a", 0, 0, 0.0641], ["Al", "2a", 0, 0, 0.7072], ["Br", "2a", 0, 0, 0.4724], ["Br", "8c", 0.22, 0.22, 0.7543]], "relaxed_in": "r²SCAN+rVV10", "starting_structure": "a calculated one from the Alexandria database"}, "ground_state": {"method": "r²SCAN+rVV10", "program": "dft", "energy_above_hull_meV_per_atom": 44, "magnetic_order": "none"}, "run_times": {"this_property": ["r²SCAN+rVV10 single point with band energies, 2 runs (9 atoms, 3×3×3 k-mesh): 11 s (bands at 1 k-point) and 20 s (bands at 27 k-points) on 4 vCPUs (Intel Xeon).", "r²SCAN+rVV10 single point with band energies, 4 runs (9 atoms, 3×3×3 k-mesh): from 12 s (bands at 161 k-points) to 38 s (bands at 320 k-points) on 16 vCPUs (Intel Xeon), summing to 87 s.", "BoltzTraP2, band interpolation and Boltzmann transport (9 atoms, 3 bands, 400 irreducible k-points): 5 s on 4 vCPUs (AMD EPYC).", "Together these used 26 vCPU-minutes."]}}